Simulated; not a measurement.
{"formula": "MgZrCr", "space_group": "P4/nmm", "property": "orbital make-up of the electronic states", "method": {"name": "r²SCAN, with Löwdin's projections of the states", "program": "our DFT code", "known_error": "In our tests on 61 crystals, our DFT code and VASP agreed within 0.05 eV on a centre and 1 point on a share nine times in ten, but another choice of orbitals often changes a share by 10 to 60% of itself, and typically moves a centre by 0.1 eV, or by 0.3 for an early metal's d and 0.7 for a metal's p."}, "notes": ["Our DFT code projects the states on free atoms' orbitals, made orthogonal by Löwdin's method, and our own script averages over energy, so counts and shares are approximate.", "A shell's centre is the mean energy of the middle 80% of its filled states, over all its element's atoms, and its marks are the means around their 10% and 90% points. Its count includes its share of the bonds, so a formally empty shell has one too.", "Energies are from the Fermi level, and states are counted down to −17 eV. A shell may have gaps between its marks, so its centre is a mean and needn't be a level. Weight in a distant band can pull a mark far out, and the centre too.", "Densities of states are of both spins, and are converged to about 5%, except beside narrow peaks and in dips. Those at the Fermi level are averaged over about 0.1 eV, so beside a steep edge they take in its tail.", "The rest of the states lies in shells that aren't named, such as most elements' outer s, or in no orbital, as between the atoms. Most metals' empty p shells aren't projected on, so their neighbours' counts and shares take in part of that weight.", "The remaining notes are on the crystal's structure and ground state.", "r²SCAN puts the magnetic metals Cr, Fe and Co too low in energy beside many of their compounds, so one that has been made can seem unstable, most of all where that element is among its competing phases.", "r²SCAN can give a metal moments that are too large, or that the real one lacks, and can choose the wrong order.", "r²SCAN's large moments on Cr made several metals' volumes over 5% too large in our tests."], "structure": {"origin_choice": 2, "cell": {"a": 3.035, "c": 12.827}, "sites": [["Mg", "2c", 0.25, 0.25, 0.096], ["Zr", "2c", 0.25, 0.25, 0.7039], ["Cr", "2c", 0.25, 0.25, 0.4471]], "relaxed_in": "r²SCAN", "starting_structure": "a calculated one from the Alexandria database"}, "values": {"filled_shells": {"Zr 4d": {"electrons_per_atom": 3.3, "centre_eV": -1.56, "lower_mark_eV": -3.2, "upper_mark_eV": -0.4}, "Cr 3d": {"electrons_per_atom": 5.0, "centre_eV": -2.02, "lower_mark_eV": -3.2, "upper_mark_eV": -0.9}}, "states_at_the_fermi_level_per_eV_per_atom": 0.54, "mean_states_per_eV_per_atom_in_ranges_from_the_fermi_level": {"−1.5 to 0 eV": 0.9, "−0.3 to 0 eV": 0.64, "0 to 0.3 eV": 0.46, "0 to 1.5 eV": 0.73}, "shares_at_the_fermi_level_percent": {"Zr 4d": 42, "Cr 3d": 20, "the rest": 39}, "states_at_the_fermi_level_per_eV_per_atom_of_its_element": {"Zr 4d": 0.68, "Cr 3d": 0.32}}, "ground_state": {"method": "r²SCAN", "program": "our DFT code", "energy_above_hull_meV_per_atom": 76, "magnetic_order": "antiferromagnetic"}, "notes_on_the_results": {"notes": ["Within 1.5 eV of the Fermi level the density of states, per eV and atom and averaged over about 0.1 eV, is highest (1.33) at the lower end of that range. Within 1.5 eV of the Fermi level it is lowest (0.34) at +0.40 eV."]}, "run_times": {"this_property": ["Our DFT code, r²SCAN single point with density of states (12 atoms, 432 k-points, 1,452-point k-mesh for the density of states, spin-polarised): 33 s on 16 vCPUs (AMD EPYC)."]}}